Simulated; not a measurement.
{"formula": "BaRuO4F", "space_group": "P-1", "property": "electric field gradients and quadrupole couplings", "method": {"name": "r²SCAN", "program": "dft", "known_error": "In our tests on 74 crystals, none a known magnet or with a U, 83 quadrupole couplings lay typically 10% from the measured ones, but small ones can be far off, and in four salts with nearly degenerate d orbitals Fe's Mössbauer splittings were mostly 1.6 to 3 times too large."}, "notes": ["The gradients are for atoms at rest. Vzz is the tensor's principal value of largest size. A coupling is the size of eQVzz/h, for the isotope's tabulated quadrupole moment Q (Stone, IAEA, INDC(NDS)-0833, 2021). A site's number counts its element's sites in the structure's order.", "The gradients are those of the magnetic state, whose order, uneven filling of the orbitals or slight distortion can give a site a gradient or an asymmetry that the structure's symmetry forbids. Where it makes a site's atoms differ, the largest is given. An NQR line leaves out the hyperfine field of that order, which would split it.", "The remaining notes are on the crystal's structure and ground state.", "r²SCAN can choose the wrong magnetic order, or give one to a crystal that really has none."], "caution": "Some of these results are doubtful; see the notes after them.", "values": {"sites": {"Ba": {"Vzz_1e21_V_per_m2": 15.5, "asymmetry": 0.77, "isotope": "137Ba", "quadrupole_coupling_size_MHz": 88.2, "highest_NQR_line_MHz": 48.3}, "Ru": {"Vzz_1e21_V_per_m2": -9.58, "asymmetry": 0.19, "isotope": "101Ru", "quadrupole_coupling_size_MHz": 107, "highest_NQR_line_MHz": 31.8}, "O1": {"Vzz_1e21_V_per_m2": -7.39, "asymmetry": 0.85, "Vzz_axis": "at 86° to its shortest bond (to Ru)", "isotope": "17O", "quadrupole_coupling_size_MHz": 4.57, "highest_NQR_line_MHz": 1.24}, "O2": {"Vzz_1e21_V_per_m2": 8.6, "asymmetry": 0.59, "Vzz_axis": "towards a neighbouring Ru", "isotope": "17O", "quadrupole_coupling_size_MHz": 5.32, "highest_NQR_line_MHz": 1.51}, "O3": {"Vzz_1e21_V_per_m2": 8.55, "asymmetry": 0.58, "Vzz_axis": "towards a neighbouring Ru", "isotope": "17O", "quadrupole_coupling_size_MHz": 5.3, "highest_NQR_line_MHz": 1.5}, "O4": {"Vzz_1e21_V_per_m2": -7.18, "asymmetry": 0.91, "Vzz_axis": "at 85° to its shortest bond (to Ru)", "isotope": "17O", "quadrupole_coupling_size_MHz": 4.45, "highest_NQR_line_MHz": 1.19}, "F": {"Vzz_1e21_V_per_m2": -1.07, "asymmetry": 0.16}}}, "structure": {"cell": {"a": 4.772, "b": 7.15, "c": 7.769, "alpha": 67.46, "beta": 72.46, "gamma": 89.09}, "sites": [["Ba", "2i", 0.1389, 0.3552, 0.2463], ["Ru", "2i", 0.3764, 0.1463, 0.7382], ["O", "2i", 0.11, 0.9438, 0.8411], ["O", "2i", 0.2245, 0.3512, 0.6008], ["O", "2i", 0.3172, 0.9181, 0.4093], ["O", "2i", 0.497, 0.7783, 0.1118], ["F", "2i", 0.3027, 0.5777, 0.8748]], "relaxed_in": "r²SCAN", "starting_structure": "a calculated one from the Alexandria database"}, "ground_state": {"method": "r²SCAN", "program": "dft", "energy_above_hull_meV_per_atom": 71, "magnetic_order": "antiferromagnetic"}, "notes_on_the_results": {"notes": ["By Löwdin's projections, O1's p orbital along the axis of Vzz holds 1.68 electrons, and the two across it 1.47 each on average; O2's p orbital along the axis of Vzz holds 1.42 electrons, and the two across it 1.65 each on average; O3's p orbital along the axis of Vzz holds 1.41 electrons, and the two across it 1.65 each on average. These counts move charge from anions to cations, so they compare only between sites with like neighbours, and to about 0.03 electron. In our tests such counts followed large changes of a gradient, but not always those of about 10%.", "Where the asymmetry is near 1, Vzz's sign and axis say little.", "The remaining notes are on the crystal's structure and ground state.", "The crystal's relaxation began in space group C2/m with 14 atoms in the primitive cell, and didn't keep that symmetry.", "Without a U, the gap in r²SCAN of a compound with moments on an open d shell can be several times too narrow.", "The ground state leaves out spin–orbit coupling, which is strong on Ru, and can change or remove the moments, and with them the order and any gap."]}, "run_times": {"this_property": ["r²SCAN single point with electric field gradients (28 atoms, 120 k-points, spin-polarised): 6.4 min on 4 vCPUs (Intel Xeon).", "r²SCAN single point (28 atoms, 120 k-points, spin-polarised): 11 min on 4 vCPUs (Intel Xeon).", "Together these used 71 vCPU-minutes."]}}